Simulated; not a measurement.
{"formula": "BiNp2N2", "space_group": "I4/mmm", "property": "relaxed structure and formation energy", "method": {"name": "r²SCAN", "program": "dft", "known_error": "On compounds of Pa to Cm in our tests, with or without rVV10, it missed over 50 measured formation enthalpies by 0.07 to 0.08 eV per atom and 147 volumes by 2.2% on average."}, "notes": ["A learned potential took the relaxation's first steps, and DFT finished it. No distortion of lower symmetry was looked for, except any that an order of spins or orbitals brings, so the crystal may be unstable against one.", "In our tests the cohesive energies of Th to Cm missed by up to 1 eV per atom.", "Without spin–orbit coupling, which lowers free atoms of Tl, Pb, Bi and Po, the cohesive energy is too high.", "The states at the Fermi level are averaged over about 0.1 eV.", "The formation energy is relative to rhombohedral Bi, α-Np and N₂ molecules.", "A partly filled 5f shell has several states in r²SCAN, and a calculation can end in one that is up to 0.1 eV per atom above the lowest, with another gap and another ranking of the magnetic orders. In our tests, r²SCAN's volumes for metals with moments on uranium, plutonium or americium ran from 6% too small to 15% too large.", "The moments on neptunium are the spins alone, without the orbital moment, which opposes the spin and is usually as large or larger. The real moments on neptunium, and their order, may be quite different, and in many such metals they vanish.", "Neptunium has no stable isotope, so this crystal is radioactive.", "Spin–orbit coupling, which is left out, splits the 5f bands of neptunium, and DFT can miss strong correlation in them, so the real states at the Fermi level may be quite different.", "r²SCAN can give a metal moments that are too large, or that the real one lacks, and can choose the wrong order."], "caution": "Some of these results are doubtful; see the notes after them.", "values": {"formation_energy_eV_per_atom": -1.38, "cohesive_energy_eV_per_atom": 5.5, "band_gap_eV": 0.0, "states_at_fermi_level_per_eV_per_atom": 0.54, "unenhanced_sommerfeld_coefficient_mJ_per_K2_per_mol_of_atoms": 1.26, "density_g_per_cm3": 11.47, "volume_Å3_per_atom": 20.6, "magnetic_order": "ferromagnetic", "kind_of_order_is_decided_in_this_method": false, "net_moment_μB_per_formula_unit": 5.9, "dimensions_of_bonding": 3, "is_polar": false, "nearest_neighbours_Å": {"Np–N": 2.25, "Bi–Np": 3.57}, "neighbours": {"Bi": "8 Np at 3.57 Å", "Np": "4 N at 2.25 Å, 4 Np at 3.54 Å and 4 Bi at 3.57 Å", "N": "4 Np at 2.25 Å"}, "shortest_distances_of_other_pairs_Å": {"Bi–Bi": 3.92}}, "structure": {"cell": {"a": 3.918, "c": 13.421}, "sites": [["Bi", "2a", 0, 0, 0], ["Np", "4e", 0, 0, 0.3322], ["N", "4d", 0, 0.5, 0.25]], "relaxed_in": "r²SCAN", "before_relaxation": {"source": "a calculated one, made by putting other elements into a structure from the Materials Project or the Crystallography Open Database and relaxing it with the learned potential PET-OMat", "left_out_as_compressed": true, "compared_with": "the relaxed cell, which is over 3% larger"}}, "notes_on_the_results": {"notes": ["Through its 4 N, Np shares edges with 4 Np, and corners with 4 Np (Np–N–Np 121°). That count leaves out Bi.", "No energy above the hull was calculated in this method.", "The magnetic order is undecided, since the lowest states are too close to rank with confidence.", "The magnetic order is in doubt, since the runs that ranked the orders may have filled the orbitals differently.", "An order of the f orbitals strains the crystal by up to 1.2% and shifts atoms by up to 0.02 Å, which is averaged out in the structure that is given.", "The f electrons can settle in several states here, and a plain start needn't reach the lowest. So after a first relaxation and search of the magnetic orders, the DFT code searched for it, on coarse settings and with no symmetry imposed. The r²SCAN structure and order were then found again, starting from that search's orbitals, which may have less symmetry than the structure that is given. A lower state may still exist, as in a larger cell. Each search of the orbitals was also tried with a negligible U, of 10⁻⁶ eV, which can change where it ends. The crystal isn't compared with competing phases, since their orbitals weren't searched in that way. The ground state wasn't run with spin–orbit coupling, since such a run can't be started from chosen orbitals here."]}, "run_times": {"relaxation_and_ground_state": ["r²SCAN single point, 24 runs: from 15 s (5 atoms, 400 k-points, light settings) to 25 min (10 atoms, 96 k-points, spin-polarised) on 4 vCPUs (Intel Xeon), summing to 93 min.", "r²SCAN single point, 9 runs: from 37 s (5 atoms, 400 k-points, light settings) to 14 min (10 atoms, 200 k-points, spin-polarised, light settings) on 16 vCPUs (Intel Xeon), summing to 33 min.", "r²SCAN single point, 6 runs (5 atoms): from 33 s (96 k-points, spin-polarised) to 3.9 min (972 k-points, spin-polarised) on 8 vCPUs (Intel Xeon), summing to 9.8 min.", "r²SCAN single point (10 atoms, 448 k-points, spin-polarised): 17 min on 32 vCPUs (Intel Xeon).", "r²SCAN relaxation, 2 runs (spin-polarised): 3.7 min (5 atoms, 400 k-points, 9 steps) and 35 min (10 atoms, 196 k-points, 11 steps) on 4 vCPUs (Intel Xeon).", "r²SCAN relaxation, 4 runs (spin-polarised): from 60 s (10 atoms, 196 k-points, 6 steps) to 76 min (10 atoms, 196 k-points, 16 steps) on 16 vCPUs (Intel Xeon), summing to 2.2 h.", "r²SCAN relaxation, 2 runs (5 atoms, spin-polarised): 6.6 min (392 k-points, 13 steps) and 13 min (972 k-points, 10 steps) on 8 vCPUs (Intel Xeon).", "r²SCAN relaxation (10 atoms, 448 k-points, spin-polarised, 2 steps): 21 min on 32 vCPUs (Intel Xeon).", "r²SCAN search for the lowest filling of the orbitals, 2 runs (5 atoms, 32 k-points, spin-polarised, light settings): 38 s to 1.9 min each on 8 vCPUs (Intel Xeon).", "r²SCAN search for the lowest filling of the orbitals, 4 runs (spin-polarised, light settings): from 33 s (5 atoms, 30 k-points) to 1.8 min (10 atoms, 12 k-points) on 4 vCPUs (Intel Xeon), summing to 4.2 min.", "r²SCAN single point, with its SCF unconverged, 2 runs (10 atoms, spin-polarised): 16 min (200 k-points, light settings) and 80 min (448 k-points) on 4 vCPUs (Intel Xeon).", "r²SCAN relaxation, with its SCF unconverged (10 atoms, 200 k-points, spin-polarised): 5.6 min on 4 vCPUs (Intel Xeon).", "r²SCAN relaxation, with its SCF unconverged, 2 runs (10 atoms, spin-polarised): 7.6 min (196 k-points) and 12 min (448 k-points) on 16 vCPUs (Intel Xeon).", "r²SCAN single point with band energies (5 atoms, 972 k-points, bands at 572 k-points, spin-polarised): 3.8 min on 4 vCPUs (Intel Xeon).", "Together these used 90 vCPU-hours."]}}